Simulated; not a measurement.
{"kind": "a ferroelectric domain wall's energy and its barrier to moving", "material": "Hf₀.₅Zr₀.₅O₂ (ordered, in planes that alternate along b)", "phase": "the polar orthorhombic phase (Pca2₁), with its long axis a, its polar and spacer layers of oxygen stacked along b, and its polar axis c. Its non-polar parent is taken as the cubic fluorite", "condition": "on its own relaxed lattice", "wall": "head-to-tail 90° wall on (101), a twin that exchanges a and c, by the operation (c,b,a)", "domains": "B is A under the operation (c,b,a) about a cation's site of the cubic fluorite. The tetragonal pattern is the oxygen columns' alternating shift along a.", "route": "As the wall moves, each oxygen stays within its own tetrahedron of cations.", "method": "Plane-wave PAW DFT at 0 K, with no applied field and no zero-point energy, in our DFT code, whose builds are named with the runs below. The main method is r²SCAN+rVV10, on whose forces the structures were relaxed. The periodic cell has 180 sites and two walls, and is 55 Å long. Its first two vectors are the single domain's, and its third was free. The two domains were joined at a plane and relaxed, from 1 start. The learned potential PET-MAD then relaxed 15 shaken or shifted copies of one wall, and found no other low form that passed our tests. The step is a climbing elastic band of 9 images, on which one wall moves by 3.64 Å to its next like place, everywhere at once. PET-MAD relaxed 4 starting paths, and DFT 2 of them, with steps that the potential proposed. For those starts and steps, a rough term for long-range electric fields was added to the potential. All that was done again in r²SCAN and PBEsol, each from its own relaxed crystal. The values in LDA and HSE06 are single points on the main method's structures, stretched to each one's own lattice, which tend to agree better than separate relaxations would. Our DFT code's energies are on a 3×4×1 k-mesh through Γ, where the relaxations had it shifted, at a cutoff of 540 eV (510 in HSE06). Its search for lower electronic states was on for each of those points, which were closed shells, without spin. A real wall moves far more easily, by small nuclei and with the help of heat.", "numerical_checks": "In a few early wurtzites and PbTiO₃, VASP's wall energies and barriers on the same structures lay within 3% of these. In 19 walls a search three times as wide changed no energy by over 0.1%, and lowered no barrier by over 3.4 mJ/m² (7%). In short cells of 17 wurtzites and PbTiO₃ the RPA's wall energies lay 3 to 14% over r²SCAN's, and its barriers within 9%. In AgI, CuI and CuBr its energies were 25 to 290% higher, and its barriers up to 41%. In nine fluorites its energies lay within 3%, but for the Pbca wall's, which were about 10 mJ/m² (35 to 71%) lower, and its barriers were up to 54% higher. In longer cells GaN's values moved by under 1%, and the energy and barrier of PbTiO₃'s 90° wall by 1.5 and 11%.", "series": ["Domain walls in Hf₀.₅Zr₀.₅O₂ (ordered, in planes that alternate along b), on its own relaxed lattice, changing the wall", "The head-to-tail 90° wall on (101), a twin that exchanges a and c, by the operation (c,b,a), moving so that each oxygen stays within its own tetrahedron of cations, in crystals of the fluorite family on their own lattices, changing the crystal"], "lab_check": "No measured wall energy, barrier or binding energy was found for HfO₂ or ZrO₂, so these values are unchecked. Of the first twelve 180° walls calculated in Hf₀.₅Zr₀.₅O₂, the main method's lowest is the one that is locally Pbca, which is the one that has been imaged (PMC8814215). That is a weak test, since earlier calculations agree. A preprint's line scans find more La at two of HfO₂'s walls than in the domains (arXiv:2603.15041), and our mark, set beforehand, was that La paired with a vacancy binds by over 0.05 eV at more than half of the walls. It does so at four of the six that were calculated, one of them by only 0.07 eV, and the other two give no binding, since the vacancy hops. That too is weak, as it tests only a sign, and our rule for telling a hop was settled after those runs.", "wall_energy_mJ_per_m2": {"r²SCAN+rVV10": 369.6, "r²SCAN": 367.3, "PBEsol": 342.5, "LDA": 341.5, "HSE06": 380.5}, "barrier_to_one_step_mJ_per_m2": {"r²SCAN+rVV10": 148.9, "r²SCAN": 138.4, "PBEsol": 143.0, "LDA": 147.0, "HSE06": 134.0}, "agreement": "The methods agree on the sign of the wall's energy, and span 10% of the largest value. The methods agree on the sign of the barrier, and span 10% of the largest value.", "frame": "The wall lies in the xy plane, with the domain A above it and B below, and a step moves it upwards, so that B grows. From the non-polar parent, A's cations are shifted against its anions towards +x, and B's towards −x, and at a 90° wall both towards +z as well. A row is a line of atoms along x.", "in_r²SCAN+rVV10": {"single_domain": {"lattice_Å": {"a": 5.251, "b": 5.039, "c": 5.063}, "change_of_polarisation_as_the_wall_passes_by_Berry_phases_µC_per_cm2": 75.0}, "expansion_across_the_wall_pm": -2, "offset_of_A's_cation_lattice_from_B's_along_x_and_y_pm": [23, -20], "rows_across_the_wall": {"columns": "element, height above the wall (Å), shift along x (Å) from the middle of its four cations in the cubic parent", "rows": ["O -8.3 0.404", "O -8.3 0.004", "O -6.5 0.396", "O -6.5 0.003", "O -4.7 0.400", "O -4.7 0.014", "O -2.9 0.419", "O -2.9 0.010", "O -1.1 0.436", "O -1.1 -0.014", "O 0.8 -0.191", "O 0.8 -0.025", "O 2.6 -0.358", "O 2.6 -0.021", "O 4.4 -0.360", "O 4.4 -0.013", "O 6.2 -0.389", "O 6.2 -0.007", "O 8.1 -0.389", "O 8.1 -0.003"]}, "bonds_and_charges": {"about": "An ion's neighbours are the counter-ions within 1.27 times the mean of its three shortest bonds.", "in_a_domain": {"Hf": {"ions_by_number_of_neighbours": {"7": 2}, "shortest_mean_longest_bond_Å": [2.029, 2.144, 2.228], "least_and_most_Bader_charge": [2.73, 2.73]}, "O": {"least_and_most_Bader_charge": [-1.36, -1.35]}, "Zr": {"ions_by_number_of_neighbours": {"7": 2}, "shortest_mean_longest_bond_Å": [2.034, 2.16, 2.26], "least_and_most_Bader_charge": [2.69, 2.69]}}, "within_2.9_Å_of_the_wall": {"Zr": {"ions_by_number_of_neighbours": {"7": 3, "8": 1}, "shortest_mean_longest_bond_Å": [2.003, 2.186, 2.543], "least_and_most_Bader_charge": [2.68, 2.7]}, "O": {"least_and_most_Bader_charge": [-1.39, -1.32]}, "Hf": {"ions_by_number_of_neighbours": {"7": 4}, "shortest_mean_longest_bond_Å": [2.016, 2.137, 2.284], "least_and_most_Bader_charge": [2.72, 2.73]}}, "the_same_at_the_top_of_the_step": {"Zr": {"ions_by_number_of_neighbours": {"7": 2, "8": 2}, "shortest_mean_longest_bond_Å": [1.97, 2.208, 2.583], "least_and_most_Bader_charge": [2.68, 2.7]}, "O": {"least_and_most_Bader_charge": [-1.37, -1.32]}, "Hf": {"ions_by_number_of_neighbours": {"7": 2}, "shortest_mean_longest_bond_Å": [1.998, 2.15, 2.525], "least_and_most_Bader_charge": [2.73, 2.73]}}}, "step": {"wall's_area_in_the_cell_Å2": 36.8, "images'_energies_meV": [0, 17, 63, 143, 245, 321, 341, 296, 136, 27, 0], "share_of_the_step's_dipole_by_formal_charges": [0.0, 0.06, 0.13, 0.21, 0.3, 0.39, 0.47, 0.68, 0.83, 0.93, 1.0], "furthest_move": "O, by 1.34 Å", "field_that_would_tilt_every_image_below_the_start_to_first_order_MV_per_cm": 13.0}}, "in_r²SCAN": {"lattice_Å": {"a": 5.265, "b": 5.051, "c": 5.078}, "change_of_polarisation_as_the_wall_passes_by_Berry_phases_µC_per_cm2": 72.2}, "in_PBEsol": {"lattice_Å": {"a": 5.242, "b": 5.034, "c": 5.056}, "change_of_polarisation_as_the_wall_passes_by_Berry_phases_µC_per_cm2": 75.7}, "band_edges": {"about": "On the k-mesh, with the potentials lined up in the middles of the domains. The twins' steps in the potential leave a field in each domain, which moves the edges too.", "r²SCAN+rVV10": {"gap_of_a_single_domain_eV": 4.563, "gap_of_the_cell_with_walls_eV": 4.51, "shifts_of_its_valence_and_conduction_edges_eV": [0.02, -0.04], "rise_of_an_electron's_potential_energy_from_B_to_A_eV": 0.21}, "HSE06": {"gap_of_a_single_domain_eV": 5.686, "gap_of_the_cell_with_walls_eV": 5.625, "shifts_of_its_valence_and_conduction_edges_eV": [0.02, -0.04], "rise_of_an_electron's_potential_energy_from_B_to_A_eV": 0.22}}, "structure_in_r²SCAN+rVV10": {"about": "The atoms within 5.5 Å of the plane where the domains were joined, in Å.", "cell": [[7.294, 0.0, 0.0], [0.0, 5.039, 0.0], [3.515, -0.402, 54.623]], "atoms": ["Hf 5.248 -0.018 -4.441", "Hf 1.356 -0.010 -4.682", "O 3.249 4.068 -4.590", "O 4.137 1.682 -4.486", "O 7.008 3.676 -4.510", "O 6.892 0.990 -5.361", "Zr 3.192 2.695 -2.812", "Zr 7.107 2.685 -2.623", "O 5.129 3.666 -2.786", "O 5.980 0.967 -2.699", "O 1.577 4.142 -2.693", "O 1.542 1.729 -3.637", "Hf 1.670 -0.024 -0.750", "Hf 5.163 -0.055 -1.022", "O 7.040 4.065 -0.882", "O 8.055 1.779 -1.108", "O 3.473 3.759 -0.951", "O 3.359 1.187 -1.288", "Zr 7.196 2.541 0.864", "Zr 3.708 2.546 0.834", "O 9.118 3.575 0.832", "O 8.512 0.955 1.074", "O 5.266 3.936 0.937", "O 5.540 1.624 0.028", "Hf 5.322 -0.160 2.823", "Hf 9.183 -0.183 2.643", "O 3.507 3.493 2.781", "O 3.689 0.822 1.891", "O 7.279 3.938 2.604", "O 6.425 1.548 2.660", "Zr 3.411 2.506 4.674", "Zr 7.282 2.504 4.383", "O 5.416 3.512 4.465", "O 4.557 0.827 4.551", "O 8.907 3.883 4.603", "O 9.071 1.505 3.757"]}, "run_times": ["r²SCAN+rVV10 relaxation of the unit cell in our DFT code, with starts or steps proposed by the learned potential PET-MAD, and its Berry phases (12 atoms): 61 s on 8 vCPUs (AMD EPYC).", "r²SCAN+rVV10 relaxations and elastic bands of a clean wall in our DFT code, with starts or steps proposed by the learned potential PET-MAD and a rough term for long-range fields (180 atoms): 12,102 s on 16 vCPUs (Intel Xeon).", "r²SCAN+rVV10 single points in our DFT code, with a search for lower electronic states (180 atoms): 1,311 s on 16 vCPUs (Intel Xeon).", "LDA relaxation of the unit cell in our DFT code, with starts or steps proposed by the learned potential PET-MAD, and its Berry phases (12 atoms): 61 s on 8 vCPUs (AMD EPYC).", "LDA single points in our DFT code, with a search for lower electronic states (180 atoms): 1,044 s on 16 vCPUs (Intel Xeon).", "HSE06 relaxation of the unit cell in our DFT code, with starts or steps proposed by the learned potential PET-MAD (12 atoms): 113 s on 8 vCPUs (AMD EPYC 9755).", "HSE06 single points in our DFT code, with a search for lower electronic states (180 atoms): 209 s on one H100.", "r²SCAN relaxation of the unit cell in our DFT code, with starts or steps proposed by the learned potential PET-MAD, and its Berry phases (12 atoms): 75 s on 8 vCPUs (AMD EPYC).", "r²SCAN relaxations and elastic bands of a clean wall in our DFT code, with starts or steps proposed by the learned potential PET-MAD and a rough term for long-range fields (180 atoms): 15,517 s on 16 vCPUs (Intel Xeon).", "r²SCAN single points in our DFT code, with a search for lower electronic states (180 atoms): 1,347 s on 16 vCPUs (AMD EPYC).", "PBEsol relaxation of the unit cell in our DFT code, with starts or steps proposed by the learned potential PET-MAD, and its Berry phases (12 atoms): 74 s on 8 vCPUs (AMD EPYC).", "PBEsol relaxations and elastic bands of a clean wall in our DFT code, with starts or steps proposed by the learned potential PET-MAD and a rough term for long-range fields (180 atoms): 7,628 s on 16 vCPUs (AMD EPYC).", "PBEsol single points in our DFT code, with a search for lower electronic states (180 atoms): 396 s on 16 vCPUs (AMD EPYC)."]}